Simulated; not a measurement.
{"formula": "IrSe2", "space_group": "P-1", "property": "orbital make-up of the electronic states", "method": {"name": "r²SCAN+rVV10, with Löwdin's projections of the states", "program": "our DFT code", "known_error": "In our tests on 61 crystals, our DFT code and VASP agreed within 0.05 eV on a centre and 1 point on a share nine times in ten, but another choice of orbitals often changes a share by 10 to 60% of itself, and typically moves a centre by 0.1 eV, or by 0.3 for an early metal's d and 0.7 for a metal's p."}, "notes": ["Our DFT code projects the states on free atoms' orbitals, made orthogonal by Löwdin's method, and our own script averages over energy, so counts and shares are approximate.", "A shell's centre is the mean energy of the middle 80% of its filled states, over all its element's atoms, and its marks are the means around their 10% and 90% points. Its count includes its share of the bonds, so a formally empty shell has one too.", "Energies are from the valence-band top, and states are counted down to −12 eV, or −17 for Se 4p. A shell may have gaps between its marks, so its centre is a mean and needn't be a level. Weight in a distant band can pull a mark far out, and the centre too.", "The shares of the highest filled and the lowest empty state are means over any states that are degenerate with them. Those within 0.3 eV can differ, since a flatter band nearby can outweigh that state.", "The rest of the states lies in shells that aren't named, such as most elements' outer s, or in no orbital, as between the atoms. Most metals' empty p shells aren't projected on, so their neighbours' counts and shares take in part of that weight.", "These states are calculated without spin–orbit coupling, which would split Ir 5d and Se 4p."], "caution": "The crystal's structure or ground state is in some doubt; see the notes after the results.", "structure": {"cell": {"a": 3.709, "b": 5.935, "c": 6.179, "alpha": 97.45, "beta": 105.66, "gamma": 96.57}, "sites": [["Ir", "2i", 0.1973, 0.2207, 0.0074], ["Se", "2i", 0.2001, 0.8698, 0.7489], ["Se", "2i", 0.375, 0.6273, 0.2167]], "relaxed_in": "r²SCAN+rVV10", "starting_structure": "a calculated one from the Alexandria database"}, "values": {"filled_shells": {"Ir 5d": {"electrons_per_atom": 7.6, "centre_eV": -3.47, "lower_mark_eV": -6.0, "upper_mark_eV": -1.2}, "Se 4p": {"electrons_per_atom": 4.2, "centre_eV": -3.87, "lower_mark_eV": -6.5, "upper_mark_eV": -1.1}}, "shares_within_0.3_eV_of_the_valence_band_top_percent": {"Se 4p": 74, "Ir 5d": 23, "the rest": 3}, "shares_within_0.3_eV_of_the_conduction_band_bottom_percent": {"Se 4p": 49, "Ir 5d": 48, "the rest": 3}, "shares_of_the_highest_filled_state_percent": {"Se 4p": 71, "Ir 5d": 26, "the rest": 3}, "shares_of_the_lowest_empty_state_percent": {"Ir 5d": 51, "Se 4p": 44, "the rest": 4}}, "ground_state": {"method": "r²SCAN+rVV10", "program": "our DFT code", "energy_above_hull_meV_per_atom": 66, "magnetic_order": "none"}, "notes_on_the_results": {"notes": ["The remaining notes are on the crystal's structure and ground state.", "The crystal lies 66 meV per atom above another structure of this formula, a measured one (COD 9009096) in space group Pnma.", "In r²SCAN+rVV10, a gap as narrow as this crystal's is often half the real one, or less."]}, "run_times": {"this_property": ["Our DFT code, r²SCAN+rVV10 single point with density of states (6 atoms, 200 k-points, 1,600-point k-mesh for the density of states): 22 s on 16 vCPUs (AMD EPYC)."]}}